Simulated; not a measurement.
{"formula": "Zn2InTeO6", "space_group": "C2/c", "property": "electric field gradients and quadrupole couplings", "method": {"name": "r²SCAN", "program": "dft", "known_error": "In our tests on 74 crystals, none a known magnet or with a U, 83 quadrupole couplings lay typically 10% from the measured ones, but small ones can be far off, and in four salts with nearly degenerate d orbitals Fe's Mössbauer splittings were mostly 1.6 to 3 times too large."}, "notes": ["The gradients are for atoms at rest. Vzz is the tensor's principal value of largest size. A coupling is the size of eQVzz/h, for the isotope's tabulated quadrupole moment Q (Stone, IAEA, INDC(NDS)-0833, 2021). A site's number counts its element's sites in the structure's order.", "Spin–orbit coupling is left out, which can move the gradients at and beside In and Te. In our tests it moved some heavy elements' by next to nothing, and Bi's in Bi₂Se₃ by over half.", "The gradients are those of the magnetic state, whose order, uneven filling of the orbitals or slight distortion can give a site a gradient or an asymmetry that the structure's symmetry forbids. Where it makes a site's atoms differ, the largest is given. An NQR line leaves out the hyperfine field of that order, which would split it.", "The remaining notes are on the crystal's structure and ground state.", "The gap of an oxide of Zn, Cd, In or tetravalent Sn in r²SCAN is often half the real one.", "r²SCAN can choose the wrong magnetic order, or give one to a crystal that really has none."], "caution": "Some of these results are doubtful; see the notes after them.", "structure": {"cell": {"a": 9.806, "b": 9.432, "c": 5.549, "beta": 98.74}, "sites": [["Zn", "8f", 0.1839, 0.0929, 0.3093], ["In", "4e", 0, 0.4101, 0.25], ["Te", "4e", 0, 0.7781, 0.25], ["O", "8f", 0.1063, 0.2427, 0.0911], ["O", "8f", 0.1134, 0.4091, 0.6202], ["O", "8f", 0.1276, 0.0864, 0.6385]], "relaxed_in": "r²SCAN", "starting_structure": "a calculated one from the Alexandria database"}, "values": {"sites": {"Zn": {"Vzz_1e21_V_per_m2": -2.82, "asymmetry": 0.51, "isotope": "67Zn", "quadrupole_coupling_size_MHz": 8.31, "highest_NQR_line_MHz": 2.38}, "In": {"Vzz_1e21_V_per_m2": 7.88, "asymmetry": 0.04, "Vzz_axis": "at 61° to its shortest bond (to O)", "isotope": "115In", "quadrupole_coupling_size_MHz": 147, "highest_NQR_line_MHz": 24.5}, "Te": {"Vzz_1e21_V_per_m2": 2.74, "asymmetry": 0.58}, "O1": {"Vzz_1e21_V_per_m2": -9.64, "asymmetry": 0.95, "isotope": "17O", "quadrupole_coupling_size_MHz": 5.97, "highest_NQR_line_MHz": 1.59}, "O2": {"Vzz_1e21_V_per_m2": 2.65, "asymmetry": 0.83, "isotope": "17O", "quadrupole_coupling_size_MHz": 1.64, "highest_NQR_line_MHz": 0.445}, "O3": {"Vzz_1e21_V_per_m2": 10.5, "asymmetry": 0.94, "isotope": "17O", "quadrupole_coupling_size_MHz": 6.5, "highest_NQR_line_MHz": 1.74}}}, "ground_state": {"method": "r²SCAN", "program": "dft", "energy_above_hull_meV_per_atom": 119, "magnetic_order": "antiferromagnetic"}, "notes_on_the_results": {"notes": ["By Löwdin's projections, In's p orbital along the axis of Vzz holds 0.39 electrons, and the two across it 0.41 each on average. These counts move charge from anions to cations, so they compare only between sites with like neighbours, and to about 0.03 electron. In our tests an imbalance of under 0.2 electron followed the gradient poorly.", "Where the asymmetry is near 1, Vzz's sign and axis say little.", "The remaining notes are on the crystal's structure and ground state.", "By the formula's charges, its Te has a partly filled s shell, so in the real crystal those ions may split into two valences, and have no moments. In our tests the lowest forms of BaBiO₃, SrBiO₃ and BiO₂ had two Bi sites and no moments."]}, "run_times": {"this_property": ["r²SCAN single point with electric field gradients (20 atoms, 160 k-points, spin-polarised): 75 s on 16 vCPUs (Intel Xeon).", "r²SCAN single point (20 atoms, 160 k-points, spin-polarised): 69 s on 16 vCPUs (AMD EPYC).", "Together these used 38 vCPU-minutes."]}}